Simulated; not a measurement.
{"formula": "ZrTiCSe", "space_group": "P-3m1", "property": "orbital make-up of the electronic states", "method": {"name": "r²SCAN, with Löwdin's projections of the states", "program": "our DFT code", "known_error": "In our tests on 61 crystals, our DFT code and VASP agreed within 0.05 eV on a centre and 1 point on a share nine times in ten, but another choice of orbitals often changes a share by 10 to 60% of itself, and typically moves a centre by 0.1 eV, or by 0.3 for an early metal's d and 0.7 for a metal's p."}, "notes": ["Our DFT code projects the states on free atoms' orbitals, made orthogonal by Löwdin's method, and our own script averages over energy, so counts and shares are approximate.", "A shell's centre is the mean energy of the middle 80% of its filled states, over all its element's atoms, and its marks are the means around their 10% and 90% points. Its count includes its share of the bonds, so a formally empty shell has one too.", "Energies are from the Fermi level, and states are counted down to −17 eV. A shell may have gaps between its marks, so its centre is a mean and needn't be a level. Weight in a distant band can pull a mark far out, and the centre too.", "Densities of states are of both spins, and are converged to about 5%, except beside narrow peaks and in dips. Those at the Fermi level are averaged over about 0.1 eV, so beside a steep edge they take in its tail.", "The rest of the states lies in shells that aren't named, such as most elements' outer s, or in no orbital, as between the atoms. Most metals' empty p shells aren't projected on, so their neighbours' counts and shares take in part of that weight.", "These states are calculated without spin–orbit coupling, which would split Se 4p."], "structure": {"cell": {"a": 3.384, "c": 12.089}, "sites": [["Zr", "2d", "1/3", "2/3", 0.1023], ["Ti", "2d", "1/3", "2/3", 0.4132], ["C", "1a", 0, 0, 0], ["C", "1b", 0, 0, 0.5], ["Se", "2d", "1/3", "2/3", 0.7353]], "relaxed_in": "r²SCAN", "starting_structure": "a calculated one from the Open Quantum Materials Database"}, "values": {"filled_shells": {"Zr 4d": {"electrons_per_atom": 3.0, "centre_eV": -3.53, "lower_mark_eV": null, "upper_mark_eV": -0.7}, "Ti 3d": {"electrons_per_atom": 2.8, "centre_eV": -2.74, "lower_mark_eV": -7.3, "upper_mark_eV": -0.5}, "C 2p": {"electrons_per_atom": 3.4, "centre_eV": -3.45, "lower_mark_eV": -5.0, "upper_mark_eV": -2.5}, "Se 4p": {"electrons_per_atom": 4.6, "centre_eV": -4.6, "lower_mark_eV": -6.4, "upper_mark_eV": -2.3}}, "states_at_the_fermi_level_per_eV_per_atom": 0.19, "mean_states_per_eV_per_atom_in_ranges_from_the_fermi_level": {"−1.5 to 0 eV": 0.31, "−0.3 to 0 eV": 0.22, "0 to 0.3 eV": 0.26, "0 to 1.5 eV": 0.47}, "shares_at_the_fermi_level_percent": {"Ti 3d": 58, "Zr 4d": 31, "Se 4p": 4, "C 2p": 3, "the rest": 3}, "states_at_the_fermi_level_per_eV_per_atom_of_its_element": {"Zr 4d": 0.23, "Ti 3d": 0.44, "C 2p": 0.025, "Se 4p": 0.028}}, "ground_state": {"method": "r²SCAN", "program": "our DFT code", "energy_above_hull_meV_per_atom": 29, "magnetic_order": "none"}, "notes_on_the_results": {"notes": ["Part of Zr 4d lies far down, among the s bands, which pull its lower mark down to −9.2 eV, so that isn't given as a value.", "Within 1.5 eV of the Fermi level the density of states, per eV and atom and averaged over about 0.1 eV, is highest (1.04) at the upper end of that range. Within 1.5 eV of the Fermi level it is lowest (0.17) at the lower end of that range."]}, "run_times": {"this_property": ["Our DFT code, r²SCAN single point with density of states (8 atoms, 432 k-points, 2,904-point k-mesh for the density of states): 15 s on 16 vCPUs (AMD EPYC)."]}}